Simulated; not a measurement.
{"fragment": "O2", "formula": "O2", "covered_by": "chd*, 2 in the cell, or 1.2 a nm²", "abbreviations": {"chd": "1,3-cyclohexadiene, C6H8"}, "face": "Ru(10-15)", "about": "Part of a network of reactions for the thermal atomic layer deposition of Ru on itself. The slab was cut from the crystal at rev-vdW-DF2's lattice (a = 2.711, c = 4.276 Å), and is 7.2 Å thick, with its lowest 50% of atoms held. It has narrow (0001) terraces, between steps of both close-packed sorts. In rev-vdW-DF2's tests of this slab with Cl, CO and an adatom, a finer k-mesh than the energies' moved an energy of adsorption by up to 0.01 eV (0.6%), a wider cell (where the site was the same) by 0.01 eV (0.6%), and more held layers by 0.13 eV (7.0%), where the percentages are of those energies' mean size.", "method": "Plane-wave PAW DFT in our DFT code. rev-vdW-DF2 made the structures and vibrations, from starts that learned potentials proposed, and r²SCAN+rVV10, optB88-vdW and RPBE are single points on those structures. optB88-vdW is close kin to rev-vdW-DF2, so their agreement shows little. RPBE has no dispersion, so it binds large fragments too weakly, to the slab and to each other. A star marks what is adsorbed. Energies are electronic, with no zero-point energy unless they say so. PET-MAD ran with D3 dispersion. The slab is Ru100, with its lowest 50 atoms held, in a cell of 1.69 nm² by 25 Å, with a dipole correction. Its k-mesh is 2×2 shifted for structures and 2×2 shifted for energies, which are extrapolated from a Gaussian smearing of 0.2 eV. Each energy had a search for lower electronic states. rev-vdW-DF2's also tested for a magnet, and the other methods have spin only where it found one. In a bond or a structure the slab's atoms are marked (s) and the layer's (l), and z is from the slab's highest atom under the layer alone. Atoms count as bonded within 1.22 times the sum of their covalent radii plus 0.1 Å, and hollows of different stacking aren't told apart. Wavenumbers are with the slab held still, so by the reduced mass the stretch of a bond to one of its atoms is too low, by up to about half where that atom is much the lighter. The layer is held still too, so the stretch of a heavy atom's bond to one of its light atoms can be several times too low. The layer's copies are spectators, and whatever the equation names is added to them. Every structure has that same count, which stay whole on the slab but are arranged anew, and its energy is taken against the layer alone, as its own search arranged it, which needn't be the lowest way. What is added can squeeze the spectators into the rest of a small cell, which can cost more than on a wide face at this coverage. Only a metal atom that is added, bare or in a complex, may bond to spectators, and not if one of its ligands is their like. Any other bond to one counts as another species, and so as another step. Whether such a layer would form, or last at a process's temperature, isn't tested here.", "the_layer_alone_in_rev-vdW-DF2": {"copies_by_their_bonds": {"C to 1 Ru (×4)": 2}}, "known_errors": ["Against 9 binding energies of H, O and small molecules on Ru, Rh and Ir, derived from measurements, the mean absolute error was 0.33 eV (29% of the mean size) in rev-vdW-DF2, 0.49 (43%) in r²SCAN+rVV10, 0.33 (29%) in optB88-vdW and 0.29 (25%) in RPBE. In rev-vdW-DF2, all of them were too strong. RPBE's error is mostly that of NH₃ and two alkanes, which it binds too weakly or not at all. In rev-vdW-DF2, 7 differences between them of over 0.2 eV (0.61 on average) were 25% off, and 100% had the right sign. So rev-vdW-DF2 missed our pass mark (0.2 eV and 25%, with differences under 50% off and 85% right in sign). Trends between faces are barely tested. No measured case had a halogen, a precursor or a large ligand, or was on Mo or a compound.", "That check is of clean faces. Among spectators only two values were checked, water's binding among O on Ru and CO's barrier to burning among O on Rh (with 0.44 of a layer, against the measured 0.5), and the mean absolute error was 0.18 eV (20% of the mean size) in rev-vdW-DF2, 0.33 (37%) in r²SCAN+rVV10, 0.18 (21%) in optB88-vdW and 0.27 (30%) in RPBE. These are too few for a pass.", "A lower arrangement may exist. A fragment that is no step's reactant has seldom had such a start.", "Of 161 random states and tops on covered faces, a search twice as long from another seed found one lower by over 0.1 eV for 29 (18%), by 1.12 eV at most, and only a higher one for 25. It found one for 1 of the 2 that had none.", "In 14 random cases with no spin in the narrower cells, VASP's r²SCAN+rVV10 gave the saddles' heights over their two ends within 0.008 eV of this program's on average (1.0% of their mean size), and 0.04 eV at worst."], "search": "The learned potential PET-MAD relaxed 56 starts, and then 32 changes to the lowest. The starts brought the free molecule down onto the layer or into a hole in it, or took its poses from the clean face, so a lower form may lie behind a barrier. Some were set aside, as it broke up (16 starts); a spectator broke up (1 start). Another learned potential relaxed the lowest again. DFT relaxed 4 of the proposed structures.", "reaction": "O2(g) → O2*", "its_energy_eV": {"covered": {"rev-vdW-DF2": -2.73, "r²SCAN+rVV10": -2.69, "optB88-vdW": -2.71, "RPBE": -1.92, "range": "0.81 eV, 32% of their mean size (0.04 eV without RPBE)", "signs": "agree"}, "clean": {"rev-vdW-DF2": -2.83, "r²SCAN+rVV10": -2.8, "optB88-vdW": -2.86, "RPBE": -2.23}}, "rise_from_the_clean_face_eV": {"rev-vdW-DF2": 0.1, "r²SCAN+rVV10": 0.11, "optB88-vdW": 0.15, "RPBE": 0.31, "range": "0.21 eV, 125% of their mean size (0.05 eV without RPBE)", "signs": "agree"}, "in_rev-vdW-DF2": {"bonded": "O to 1 Ru (×2)", "bonded_on_the_clean_face": "O to 1 Ru (×2)", "bonds_to_the_slab_Å": {"O1–Ru(s)": [1.92], "O2–Ru(s)": [1.93]}, "own_bonds_Å": {"O1–O2": 1.47}, "bader_charge_e": -0.86, "bader_charges_e": {"O1": -0.43, "O2": -0.43}, "work_function_eV": {"the_layer_alone": 4.21, "with_it": 4.39}, "wavenumbers_cm-1": "88 203 214 365 510 566", "to_the_nearest_spectators_Å": ["O2–H(l) 2.84", "O1–H(l) 2.91"], "structure_Å": "O1 0.00 0.00 1.65; O2 -0.71 1.28 1.66; Ru(s) 0.77 -0.20 -0.09; Ru(s) -0.46 2.08 -0.08; H(l) -3.44 0.53 1.37; H(l) 2.53 -1.31 2.29"}, "notes": ["Some of the clean face's values are from a cell of another width."], "doubts": ["Some of these results are doubtful; see the notes after them."], "notes_on_the_results": {"doubts": ["In rev-vdW-DF2 2 of 4 starts of O2* didn't stay as they were. The lowest of those became 2 O*, 3.82 eV below the given state, which may be short-lived.", "On PET-MAD 17 of 56 starts of O2* broke up, so it may split where it reaches the slab, as most of those starts put it in a ready hole in the layer. Its state is only the lowest that stayed whole.", "In rev-vdW-DF2 2 of 3 starts of O2* on the clean face didn't stay as they were. The lowest of those became 2 O*, 2.82 eV below the given state, which may be short-lived.", "On PET-MAD 13 of 40 starts of O2* on the clean face broke up, so it may split as it lands. Its state is only the lowest that stayed whole."]}, "run_times": ["a search for a fragment's layers with the learned potential PET-MAD (198 atoms): 7,000 s on 16 vCPUs (AMD EPYC).", "anneals by molecular dynamics, and relaxations with a learned potential, and not DFT (128 atoms): 88 s on one shared H100.", "relaxations with a learned potential, and not DFT, 2 runs (128 to 130 atoms): 1 to 2 s each on one shared H100.", "rev-vdW-DF2 relaxation of a slab in our DFT code, 8 runs (128 to 130 atoms): 254 to 3,151 s each on 16 vCPUs (AMD EPYC, Intel Xeon).", "rev-vdW-DF2 single point on a slab in our DFT code, with a search for lower electronic states, 3 runs (128 to 130 atoms): 129 to 754 s each on 16 vCPUs (AMD EPYC, Intel Xeon).", "a search for a fragment's poses with the learned potential PET-MAD (102 atoms): 340 s on 16 vCPUs (AMD EPYC).", "a search for a fragment's poses among spectators with the learned potential PET-MAD (130 atoms): 552 s on 16 vCPUs (AMD EPYC).", "r²SCAN+rVV10 single point on a slab in our DFT code, with a search for lower electronic states, 2 runs (128 to 130 atoms): 284 to 296 s each on 16 vCPUs (AMD EPYC).", "optB88-vdW single point on a slab in our DFT code, with a search for lower electronic states, 2 runs (128 to 130 atoms): 104 to 106 s each on 16 vCPUs (AMD EPYC).", "RPBE single point on a slab in our DFT code, with a search for lower electronic states, 2 runs (128 to 130 atoms): 68 to 167 s each on 16 vCPUs (AMD EPYC, Intel Xeon).", "rev-vdW-DF2 force constants of an adsorbate by finite differences in our DFT code (130 atoms): 448 s on 16 vCPUs (AMD EPYC)."]}